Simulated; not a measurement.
{"formula": "BaMg2IrGa", "space_group": "P4/mmm", "property": "phonon-limited electrical resistivity", "method": {"name": "An attempt at harmonic phonons and their coupling to the electrons by linear response in r²SCAN, without spin–orbit coupling", "program": "dft", "known_error": "In our tests, several metals that have been made had an imaginary phonon in PBEsol, and of the 48 that didn't, three had one in r²SCAN."}, "notes": ["The run wasn't on the structure given, but on the one to which it relaxes again in r²SCAN without moments."], "caution": "The crystal's structure or ground state is in some doubt; see the notes after the results.", "structure": {"cell": {"a": 5.087, "c": 4.859}, "sites": [["Ba", "1a", 0, 0, 0], ["Mg", "2e", 0, 0.5, 0.5], ["Ir", "1d", 0.5, 0.5, 0.5], ["Ga", "1c", 0.5, 0.5, 0]], "relaxed_in": "r²SCAN", "starting_structure": "a calculated one from the Open Quantum Materials Database"}, "values": {"resistivity_300K_microohm_cm": null}, "ground_state": {"method": "r²SCAN", "program": "dft", "energy_above_hull_meV_per_atom": 0, "magnetic_order": "ferromagnetic", "kind_of_order_is_decided_in_this_method": false}, "notes_on_the_results": {"notes": ["No value is given. The ground state has moments, which a run in PBEsol didn't keep, and this calculation is of the crystal without them.", "In r²SCAN it has an imaginary harmonic phonon, of 4.5i meV at q = (0.5, 0.5, 0.5) in the reciprocal axes of the cell that is given. The crystal may distort, or be held by its atoms' own motion, or the functional may be wrong. A mode this small can also come from too few k-points. In that phonon, Mg has 65% of the atoms' mean square displacement and Ba 35%. That displacement is 65% in the plane of a and b and 35% along c. Of the mean square motion between Mg and its nearest neighbours (Ir), nearly all is across the bonds. There were 3 runs, in which the phonons' mesh, the k-points and the Fermi surface's mesh stood for supercells of the following widths. At 15, 29 and 88 Å, a calculated phonon was imaginary, at 1.6i meV. At 18, 36 and 109 Å, a calculated phonon was imaginary, at 1.1i meV. At 21, 42 and 98 Å, a calculated phonon was imaginary, at 4.5i meV.", "The remaining notes are on the crystal's structure and ground state.", "The magnetic order is undecided, since a rougher run with opposed spins, which are slight within the atomic spheres, ended near or below parallel spins and wasn't followed up. DFT often gives a metal weak moments that the real one lacks, so this one's may not be real."]}, "run_times": {"this_property": ["r²SCAN single point, 2 runs (5 atoms): 7 s (5×5×5 k-mesh) and 13 s (686 k-points) on 4 vCPUs (Intel Xeon).", "r²SCAN relaxation (5 atoms, 288 k-points, 4 steps): 15 s on 4 vCPUs (Intel Xeon).", "r²SCAN DFPT electron–phonon coupling with its ground state, Boltzmann resistivity and Eliashberg equations, completed despite an imaginary phonon (5 atoms, 6×6×6 k-mesh, 3×3×3 q-mesh, 18×18×18 fine k- and q-mesh): 12 min on 16 vCPUs (Intel Xeon).", "r²SCAN DFPT electron–phonon coupling with its ground state, Boltzmann resistivity and Eliashberg equations, completed despite an imaginary phonon (5 atoms, 288 k-points, 36-point q-mesh, 7,776-point fine k- and q-mesh): 22 min on 60 vCPUs (Intel Xeon).", "r²SCAN DFPT electron–phonon coupling with its ground state, Boltzmann resistivity and Eliashberg equations, stopped early after an imaginary phonon (5 atoms, 432 k-points, 54-point q-mesh): 3.4 min on 60 vCPUs (Intel Xeon).", "Together these used 29 vCPU-hours."]}}